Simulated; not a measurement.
{"title": "Si₂H₆(g) → Si₂H₅* + H*, at the two atoms of one dimer (bare Ge and bare Ge) on Ge(001)-2×1, strained by −3.0% in its plane", "sort": "dissociative adsorption", "process": "epitaxy on Ge from the vapour, or its doping, pretreatment or contamination", "equation": "Si₂H₆(g) → Si₂H₅* + H*", "surface": "Ge(001)-2×1, strained by −3.0% in its plane: rows of dimers, eight to a cell. It is clean. The site is the two atoms of one dimer (Ge and Ge), which are bare. In the equation, * marks a group on the surface.", "molecules": ["disilane"], "series": [{"series": "dissociative adsorption, as the strain changes (reaction: Si₂H₆(g) → Si₂H₅* + H*; crystal: Ge; face: (001)-2×1; cover of the other sites: none; at the two atoms of one dimer (bare Ge and bare Ge))", "what_changes": "the strain", "here": "strained by −3.0% in its plane"}, {"series": "dissociative adsorption, as the crystal changes (reaction: Si₂H₆(g) → Si₂H₅* + H*; face: (001)-2×1; cover of the other sites: none; site: the two atoms of one dimer; strain: strained by −3.0% in its plane)", "what_changes": "the crystal", "here": "Ge, at the two atoms of one dimer (bare Ge and bare Ge)"}, {"series": "dissociative adsorption, as the reaction changes (crystal: Ge; face: (001)-2×1; cover of the other sites: none; strain: strained by −3.0% in its plane; at the two atoms of one dimer (bare Ge and bare Ge))", "what_changes": "the reaction", "here": "Si₂H₆(g) → Si₂H₅* + H*"}], "method": {"slab": "The slab has 7 atomic layers, and was built, before its strain, at the bulk's r²SCAN+rVV10 lattice constants. Its lowest two layers are held, as is the underside's ending of H. The top's reconstruction and cover were chosen, and weren't tested against others. For this record DFT relaxed all but the 64 held atoms of the slab's 144 (Ge₁₁₂H₃₂), in a periodic cell of 15.52 by 15.52 Å at 90° (2.41 nm²) that is 27.5 Å high.", "dft": "Plane-wave PAW DFT in our DFT code, with a cutoff of 510 eV (around which the plane waves fade out), the single k-point (0.25, 0.25), Gaussian smearing of 0.02 eV and a dipole correction. Each gas is one molecule in a box, at the same cutoff. Structures were converged on r²SCAN+rVV10's own forces, to 0.03 eV/Å unless a doubt says otherwise, by our optimiser, in which a learned potential only chooses the next point. Each energy is then a single point with a search for lower electronic states, magnetic ones included. The values in HSE06-D3(BJ), rev-vdW-DF2 and RPBE are such single points on r²SCAN+rVV10's structures, and not those methods' own minima or saddles. RPBE has no dispersion term, so can put a state that dispersion binds, as it does a large adsorbed molecule, far too high.", "search": "Paths were searched with the potential PET-MAD (PET-MAD-S 1.6, learned from r²SCAN without spin), with D3(BJ) added. From 2 choices of reacting atoms it relaxed 220 poses with the bonds half made, tried to climb from 34 of them to saddles, and drove the bonds from 36 other starts, and found 14 paths, repeats included. Some of those tries were on this slab with its other bare atoms of group IV capped by H, since the potential can let them catch the fragments. A saddle from there was only a first guess on the bare slab. 3 of the lowest paths were then tried in DFT. The record gives one that runs downhill from the gas if there is one, and otherwise the lowest, preferring those without side reactions. Each saddle has a negative curvature in DFT, and was followed down on both sides. A lower path, or another reaction altogether, may exist. Any barrier between the gas and the path's start wasn't searched for in DFT.", "zero_point_terms": "They are harmonic, from the vibrations of 14 atoms at and around the reacting bonds, with all the others held. Each is for r²SCAN+rVV10's own states, and needn't suit a method whose value is between others.", "warnings": "The optimiser's points go through the program's interface for dynamics, which can warn of a trajectory's energy whenever the search jumps to an unrelated structure. A real change of electronic state at a given structure shows against its single point, and is then listed as a doubt."}, "known_errors": ["This sort of step missed our check against measurements. Against 3 measured activation energies of hydrides' and HCl's sticking on Si(001) and Ge(001), with zero-point terms added and the lowest of our mechanisms for each, r²SCAN+rVV10 was off by 0.33 eV on average (98% of their mean size), and too low in each. On the same structures the error was 0.26 eV (77%) in HSE06-D3(BJ), 0.21 eV (62%) in rev-vdW-DF2, 0.19 eV (57%) in RPBE. An apparent activation energy of sticking is only a rough measure of the saddle's energy from the gas.", "In 94 random steps of this kind, a second search with two to four times the tries found a path more than 0.1 eV lower, or one with no barrier, in 6, where barriers averaged 1.0 eV. Six slower ones hadn't ended, and neither search can find a mechanism that wasn't among its routes.", "On our structures, mostly of non-metals, VASP's single points repeated 133 of r²SCAN+rVV10's barriers to 0.008 eV on average (1% of their mean size), and 159 reaction energies to 0.012 eV (1%). A finer k-mesh moved such values by under 0.01 eV on average (under 1%), and by 0.17 eV at most.", "Energies are electronic ones, extrapolated to no smearing, with no zero-point, thermal or entropy terms and no spin–orbit coupling. They hold for this slab and coverage, and the slab's size wasn't varied for this case."], "reacting_bonds": {"site_and_mechanism": "Si₂H₅ goes to a surface Ge atom and H to the other", "bonds_to_form": ["Si146–Ge12", "H147–Ge11"], "bonds_to_break": ["Si146–H147"]}, "outcome": "One saddle was found on the path.", "values": [{"quantity": "barrier", "definition": "The energy of the saddle less that of the adsorbed complex. The path itself starts 0.05 eV above the latter, and no barrier between those two was calculated.", "eV": {"r²SCAN+rVV10": 0.51, "HSE06-D3(BJ)": 0.63, "rev-vdW-DF2": 0.56, "RPBE": 0.37}, "agreement": "The slab's 3 methods with dispersion span 0.12 eV, or 24% of r²SCAN+rVV10's value.", "zero_point_term_to_add_eV": {"r²SCAN+rVV10": -0.05}}, {"quantity": "saddle's energy from the gas", "definition": "The energy of the saddle less that of the reactants apart. It's negative where the saddle lies below the gas's level.", "eV": {"r²SCAN+rVV10": -0.01, "HSE06-D3(BJ)": -0.14, "rev-vdW-DF2": 0.17, "RPBE": 0.84}, "agreement": "The slab's 3 methods with dispersion disagree on the sign, and span 0.31 eV.", "zero_point_term_to_add_eV": {"r²SCAN+rVV10": -0.03}}, {"quantity": "reverse barrier", "definition": "The energy of the saddle less that of the path's end.", "eV": {"r²SCAN+rVV10": 1.75, "HSE06-D3(BJ)": 1.79, "rev-vdW-DF2": 1.51, "RPBE": 1.49}, "agreement": "The slab's 3 methods with dispersion span 0.28 eV, or 16% of r²SCAN+rVV10's value.", "zero_point_term_to_add_eV": {"r²SCAN+rVV10": -0.04}}, {"quantity": "largest rise", "definition": "Each method's own largest rise from one state to a later one, between the reactants and the products, among the states that it calculated. In r²SCAN+rVV10 it's from the adsorbed complex to the saddle.", "eV": {"r²SCAN+rVV10": 0.51, "HSE06-D3(BJ)": 0.63, "rev-vdW-DF2": 0.56, "RPBE": 0.84}, "agreement": "The slab's 3 methods with dispersion span 0.12 eV, or 24% of r²SCAN+rVV10's value.", "zero_point_term_to_add_eV": {"r²SCAN+rVV10": -0.05}}, {"quantity": "adsorption energy", "definition": "The energy of the adsorbed complex less that of the reactants apart. It's negative where the gas binds, before it reacts. Only places near the reacting sites were searched.", "eV": {"r²SCAN+rVV10": -0.52, "HSE06-D3(BJ)": -0.76, "rev-vdW-DF2": -0.39, "RPBE": 0.47}, "agreement": "The slab's 3 methods with dispersion agree on the sign, and span 0.37 eV, or 71% of r²SCAN+rVV10's value. RPBE, without dispersion, has the opposite sign to r²SCAN+rVV10.", "zero_point_term_to_add_eV": {"r²SCAN+rVV10": 0.03}}, {"quantity": "reaction energy", "definition": "The energy of the path's end less that of the reactants apart. It's negative where the step releases energy. The product is the minimum in which this path ends, and may not be the lowest.", "eV": {"r²SCAN+rVV10": -1.76, "HSE06-D3(BJ)": -1.93, "rev-vdW-DF2": -1.34, "RPBE": -0.64}, "agreement": "The slab's 3 methods with dispersion agree on the sign, and span 0.59 eV, or 34% of r²SCAN+rVV10's value. RPBE, without dispersion, has the same sign as r²SCAN+rVV10.", "zero_point_term_to_add_eV": {"r²SCAN+rVV10": 0.01}}], "rate_constants": {"about": "log₁₀ of rates in s⁻¹ over one saddle at one site, by harmonic transition-state theory. Each takes its method's energies, and r²SCAN+rVV10's quantum vibrations of the atoms that the zero-point terms cover, with those under 50 cm⁻¹ raised to that. The spread is that of the methods with dispersion. It isn't the whole error, since tunnelling, other paths, anharmonic motion and the other atoms' entropy are left out. None is given where a barrier is too low for the theory, or from a molecule that the method binds by under 3kT. They haven't been checked against measurements, and aren't rates of growth or etching.", "tables": [{"of": "From the gas over the saddle. It's for a free site and an ideal gas at 1 Torr, and holds while adsorbed molecules mostly desorb again. None is given where they would mostly fill the site.", "rates": [{"celsius": 300, "log10_per_second": {"r²SCAN+rVV10": 1.4, "HSE06-D3(BJ)": 2.5, "rev-vdW-DF2": -0.2, "RPBE": -6.1}, "spread_in_decades": 2.7}, {"celsius": 400, "log10_per_second": {"r²SCAN+rVV10": 1.4, "HSE06-D3(BJ)": 2.4, "rev-vdW-DF2": 0.1, "RPBE": -5.0}, "spread_in_decades": 2.3}, {"celsius": 500, "log10_per_second": {"r²SCAN+rVV10": 1.5, "HSE06-D3(BJ)": 2.3, "rev-vdW-DF2": 0.3, "RPBE": -4.1}, "spread_in_decades": 2.0}]}, {"of": "From the adsorbed complex over the saddle. The molecule can desorb instead, so this doesn't rank gases by how readily they react.", "rates": [{"celsius": 300, "log10_per_second": {"r²SCAN+rVV10": 8.3, "HSE06-D3(BJ)": 7.3, "rev-vdW-DF2": 7.9, "RPBE": null}, "spread_in_decades": 1.0}, {"celsius": 400, "log10_per_second": {"r²SCAN+rVV10": 8.9, "HSE06-D3(BJ)": 8.1, "rev-vdW-DF2": 8.6, "RPBE": null}, "spread_in_decades": 0.8}, {"celsius": 500, "log10_per_second": {"r²SCAN+rVV10": 9.4, "HSE06-D3(BJ)": 8.7, "rev-vdW-DF2": 9.1, "RPBE": null}, "spread_in_decades": 0.7}]}, {"of": "Backwards from the path's end over the saddle.", "rates": [{"celsius": 300, "log10_per_second": {"r²SCAN+rVV10": -2.0, "HSE06-D3(BJ)": -2.4, "rev-vdW-DF2": 0.1, "RPBE": 0.3}, "spread_in_decades": 2.5}, {"celsius": 400, "log10_per_second": {"r²SCAN+rVV10": 0.2, "HSE06-D3(BJ)": -0.1, "rev-vdW-DF2": 2.1, "RPBE": 2.2}, "spread_in_decades": 2.2}, {"celsius": 500, "log10_per_second": {"r²SCAN+rVV10": 1.9, "HSE06-D3(BJ)": 1.6, "rev-vdW-DF2": 3.5, "RPBE": 3.6}, "spread_in_decades": 1.9}]}]}, "notes": ["HSE06-D3(BJ)'s values are less sure, since the program warned of the path's end (dispersion reference change)."], "states": {"about": "All of these are r²SCAN+rVV10's, unless a key names another method. An atom's number is its place in the cell, and a bonded neighbour is any atom within about 1.3 times the sum of the covalent radii, which at a saddle can be a mere contact. Energies count from the surface before the step, with any arriving gas far away. An imaginary wavenumber is from DFT's curvature along a direction that the optimiser's model gave, so its size is a lower limit. Stiff vibrations are the harmonic ones above 1300 cm⁻¹, of the atoms around the reacting bonds alone. Bader's charges are left out where their basins were doubtful, and on a slab with covalent bonds between like atoms, where their signs can mislead. Löwdin's are on another scale, and are too positive by the electrons that their orbitals miss, as their mean shows. A slab's gap and edges are those of the whole thin slab at its k-points, surface states and underside included, so they aren't the material's own. Those points omit Γ, so they can overstate even the slab's gap, and serve only to compare states. Where a molecule has no bound empty level, its LUMO is a state of its box. The dipole is the whole cell's, and is positive where its positive end is on top.", "in_order": [{"state": "the surface before the step", "is": "a minimum", "bonded_neighbours_Å": {"Ge11": "Ge27 2.41, Ge23 2.41, Ge12 2.52", "Ge12": "Ge24 2.50, Ge28 2.50, Ge11 2.52"}, "loewdin_charges_e": {"Ge11": 0.21, "Ge12": -0.09, "mean of all atoms": 0.03}, "gap_eV": {"r²SCAN+rVV10": 0.78, "HSE06-D3(BJ)": 1.16}, "band_edges_from_the_vacuum_eV": {"r²SCAN+rVV10": {"highest_filled": -5.02, "lowest_empty": -4.24}, "HSE06-D3(BJ)": {"highest_filled": -5.12, "lowest_empty": -3.97}}, "dipole_e_Å": -0.09}, {"state": "the arriving gas", "is": "a molecule of Si₂H₆", "lengths_Å": {"Si146–H147": 1.48}, "stiff_vibrations_per_cm": [2209, 2214, 2215, 2216, 2224, 2225], "bonded_neighbours_Å": {"Si146": "H149 1.48, H148 1.48, H147 1.48, Si145 2.34", "H147": "Si146 1.48"}, "loewdin_charges_e": {"Si146": 0.4, "H147": -0.07, "mean of all atoms": 0.05}, "homo_lumo_gap_eV": {"r²SCAN+rVV10": 7.19, "HSE06-D3(BJ)": 7.45}}, {"state": "the adsorbed complex", "is": "a minimum off the path, the lowest that was found with the gas whole, which may lie at another site", "energy_eV": -0.52, "lengths_Å": {"Si146–H147": 1.59, "H147–Ge11": 1.88, "Si146–Ge11": 3.02}, "stiff_vibrations_per_cm": [1620, 2191, 2219, 2223, 2228, 2252], "bonded_neighbours_Å": {"Ge11": "H147 1.88, Ge23 2.44, Ge27 2.44, Ge12 2.56", "Si146": "H148 1.47, H149 1.48, H147 1.59, Si145 2.34", "H147": "Si146 1.59, Ge11 1.88"}, "loewdin_charges_e": {"Ge11": 0.19, "Si146": 0.43, "H147": -0.07, "mean of all atoms": 0.03}, "gap_eV": {"r²SCAN+rVV10": 0.77, "HSE06-D3(BJ)": 1.14}, "dipole_e_Å": 0.13}, {"state": "the path's start", "is": "a minimum", "energy_eV": -0.47, "lengths_Å": {"Si146–Ge12": 3.67, "H147–Ge11": 1.97, "Si146–H147": 1.54}}, {"state": "the saddle", "is": "a saddle", "energy_eV": -0.01, "lengths_Å": {"Si146–Ge12": 2.83, "H147–Ge11": 1.6, "Si146–H147": 1.99}, "angles_deg": {"H147–Si146–Ge12": 91, "Si146–H147–Ge11": 94}, "imaginary_wavenumber_per_cm": 174, "stiff_vibrations_per_cm": [1816, 1947, 2148, 2192, 2208, 2214], "bonded_neighbours_Å": {"Ge11": "H147 1.60, Ge23 2.43, Ge27 2.48, Ge12 2.67, Si146 2.64", "Ge12": "Ge24 2.48, Ge28 2.50, Ge11 2.67, Si146 2.83", "Si146": "H149 1.48, H148 1.49, Si145 2.36, Ge11 2.64, Ge12 2.83", "H147": "Ge11 1.60"}, "loewdin_charges_e": {"Ge11": 0.04, "Ge12": -0.11, "Si146": 0.42, "H147": 0.01, "mean of all atoms": 0.03}, "gap_eV": {"r²SCAN+rVV10": 0.81, "HSE06-D3(BJ)": 1.19}, "dipole_e_Å": 0.07}, {"state": "the path's end", "is": "a minimum", "energy_eV": -1.76, "lengths_Å": {"Si146–Ge12": 2.38, "H147–Ge11": 1.54, "Si146–H147": 4.04}, "stiff_vibrations_per_cm": [1889, 2043, 2182, 2195, 2204, 2217], "bonded_neighbours_Å": {"Ge11": "H147 1.54, Ge23 2.43, Ge27 2.43, Ge12 2.49", "Ge12": "Si146 2.38, Ge24 2.43, Ge28 2.43, Ge11 2.49", "Si146": "H148 1.49, H149 1.49, Si145 2.34, Ge12 2.38", "H147": "Ge11 1.54"}, "loewdin_charges_e": {"Ge11": 0.09, "Ge12": -0.01, "Si146": 0.29, "H147": -0.02, "mean of all atoms": 0.03}, "gap_eV": {"r²SCAN+rVV10": 0.81, "HSE06-D3(BJ)": 1.19}, "dipole_e_Å": 0.12}]}, "structures": {"about": "Positions in Å of the reacting groups and the atoms that hold them, with the vacuum along +z. The slab is periodic in its plane, so two bonded atoms may be printed a cell apart. The minima and saddles are r²SCAN+rVV10's.", "the path's start": "Ge11 8.69 7.74 15.20; Ge12 11.13 7.78 15.95; Ge23 7.85 5.67 14.25; Ge24 11.58 5.97 14.30; Ge27 7.83 9.84 14.31; Ge28 11.56 9.58 14.29; Si145 9.94 5.90 18.89; Si146 8.36 7.54 18.35; H147 7.81 7.36 16.92; H148 7.14 7.46 19.19; H149 8.91 8.92 18.39; H150 10.64 5.35 17.70; H151 10.93 6.52 19.81; H152 9.25 4.79 19.60", "the saddle": "Ge11 8.52 7.71 15.35; Ge12 11.13 7.73 15.88; Ge23 7.84 5.65 14.25; Ge24 11.50 5.95 14.20; Ge27 7.90 9.86 14.28; Ge28 11.55 9.60 14.27; Si145 10.84 5.37 18.28; Si146 9.19 6.99 17.80; H147 7.74 7.84 16.74; H148 7.92 6.42 18.35; H149 9.49 8.25 18.53; H150 11.44 4.71 17.05; H151 11.96 5.98 19.04; H152 10.24 4.25 19.06", "the path's end": "Ge11 8.37 7.75 15.49; Ge12 10.86 7.74 15.54; Ge23 7.84 5.70 14.28; Ge24 11.52 5.85 14.16; Ge27 7.85 9.80 14.30; Ge28 11.56 9.68 14.25; Si145 12.40 5.12 17.81; Si146 11.84 7.39 17.68; H147 7.88 7.75 16.95; H148 10.94 7.78 18.79; H149 13.12 8.14 17.81; H150 11.30 4.26 17.16; H151 13.62 4.84 17.02; H152 12.54 4.57 19.18"}, "run_times": ["relaxations with the learned potential PET-MAD and D3(BJ) (144 atoms): 31 s on 8 vCPUs (Intel Xeon).", "r²SCAN+rVV10 relaxation in our DFT code, with the learned potential PET-MAD choosing the steps, 5 runs (144 to 152 atoms): 101 to 514 s each on 16 vCPUs (AMD EPYC, Intel Xeon, Intel Xeon 6975P-C).", "r²SCAN+rVV10 single point in our DFT code, with a search for lower electronic states, 8 runs (144 to 152 atoms): 231 to 465 s each on 16 vCPUs (AMD EPYC, Intel Xeon).", "search for the step's paths with the learned potential PET-MAD and D3(BJ), 2 runs (152 to 166 atoms): 3,935 to 6,749 s each on 16 vCPUs (AMD EPYC).", "r²SCAN+rVV10 relaxation of a molecule in our DFT code, with the learned potential PET-MAD choosing the steps (8 atoms): 16 s on 8 vCPUs (AMD EPYC).", "r²SCAN+rVV10 single point of a molecule in our DFT code, with a search for lower electronic states (8 atoms): 25 s on 8 vCPUs (AMD EPYC).", "r²SCAN+rVV10 search for saddles and their ends in our DFT code, with the learned potential PET-MAD choosing the steps (152 atoms): 1,909 s on 16 vCPUs (AMD EPYC).", "rev-vdW-DF2 single point of a molecule in our DFT code, with a search for lower electronic states (8 atoms): 11 s on 8 vCPUs (AMD EPYC).", "RPBE single point of a molecule in our DFT code, with a search for lower electronic states (8 atoms): 6 s on 8 vCPUs (AMD EPYC).", "HSE06-D3(BJ) single point of a molecule in our DFT code, with a search for lower electronic states (8 atoms): 13 s on 8 vCPUs (AMD EPYC).", "rev-vdW-DF2 single point in our DFT code, with a search for lower electronic states (144 atoms): 157 s on 16 vCPUs (AMD EPYC).", "RPBE single point in our DFT code, with a search for lower electronic states (144 atoms): 191 s on 16 vCPUs (Intel Xeon).", "a run of our DFT code that needed more memory, 2 runs (144 to 152 atoms): 476 to 597 s each on 16 vCPUs (AMD EPYC).", "HSE06-D3(BJ) single point in our DFT code, with a search for lower electronic states (144 atoms): 1,882 s on 32 vCPUs (AMD EPYC 9755).", "rev-vdW-DF2 single points on 3 structures in our DFT code, with a search for lower electronic states (152 atoms): 656 s on 16 vCPUs (AMD EPYC).", "RPBE single points on 3 structures in our DFT code, with a search for lower electronic states (152 atoms): 625 s on 16 vCPUs (AMD EPYC).", "HSE06-D3(BJ) single points on 3 structures in our DFT code, with a search for lower electronic states (152 atoms): 3,357 s on 32 vCPUs (AMD EPYC).", "r²SCAN+rVV10 force constants by finite differences in our DFT code, 4 runs (144 to 152 atoms): 1,139 to 2,626 s each on 16 vCPUs (AMD EPYC, Intel Xeon).", "r²SCAN+rVV10 force constants by finite differences in our DFT code (8 atoms): 80 s on 8 vCPUs (AMD EPYC)."]}